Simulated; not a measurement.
{"series": "Core levels after adsorption of BCl3 on amorphous HfO₂", "what_changes": "how the surface is ended", "about": "These values are gathered from the members' own records, and the series may have further members that aren't given here. A pair of members is compared in the methods that have both. The methods disagree on it if two put it in opposite orders, each by more than any stated margin, and it's otherwise too close to tell if one is within that margin. Signs are counted likewise. A percentage is null where the mean size is within the margin. Agreement between methods doesn't show that they're right.", "quantities": [{"quantity": "B 1s binding energy from the clean face's vacuum level, in eV", "methods_and_checks": ["Plane-wave PAW DFT in VASP 6.6.1, as the difference of total energies with and without a core hole, corrected on a surface for the hole's periodic images. Each functional takes the same structure, which r²SCAN+rVV10 in our DFT code relaxed, mostly from a learned potential's proposal. Each element's binding energies are tied to one measured line, so the functionals' agreement on their size shows little, and it's their changes between members that test them. The runs have a frozen core, and on our test molecules r²SCAN's 2p shifts of Al, Si, P and S were on average 6 to 7% larger than all-electron PySCF's, by up to 0.6 eV, and some metals' were off by as large a share or more. A small shift whose initial- and final-state parts nearly cancel can be off by a larger one. A member with unlike atoms of an element gives the sort that its note names. Unless the quantity names an element, that atom can be of another element from one member to the next, as the one that binds comes first. Outside metals each face has its own zero, its vacuum level, so a change of binding energy between faces includes that of their potentials, and spectra wouldn't show it as it stands. Members can differ in their site and coverage, and their own records have the known errors."], "members": [{"member": "amorphous HfO₂ with 6.7 F per nm²", "note": "1s of B in BCl3, bonded to 3 Cl, and to O of the surface; its sort is unchecked against measurements", "r²SCAN": 198.56, "HSE06": 198.53, "PBEsol": 198.55}, {"member": "amorphous HfO₂ with 6.7 OH per nm²", "note": "1s of B in BCl3, bonded to 3 Cl, and to O of the surface; its sort is unchecked against measurements", "r²SCAN": 197.41, "HSE06": 197.38, "PBEsol": 197.39}], "agreement": {"margin": 0.1, "all methods": {"on_each_member's_sign": {"agree": 2, "disagree": 0}, "on_each_pair's_order": {"agree": 1, "disagree": 0}}, "HSE06 against r²SCAN": {"on_each_member's_sign": {"agree": 2, "disagree": 0}, "on_each_pair's_order": {"agree": 1, "disagree": 0}, "mean_difference": -0.03, "mean_absolute_difference_as_percent_of_the_mean_size": 0.0, "mean_absolute_difference_in_changes_between_members_as_percent_of_their_mean_size": 0.0}, "PBEsol against r²SCAN": {"on_each_member's_sign": {"agree": 2, "disagree": 0}, "on_each_pair's_order": {"agree": 1, "disagree": 0}, "mean_difference": -0.015, "mean_absolute_difference_as_percent_of_the_mean_size": 0.0, "mean_absolute_difference_in_changes_between_members_as_percent_of_their_mean_size": 0.9}}}, {"quantity": "shift from free BCl3's B bonded to 3 Cl, in eV", "methods_and_checks": ["Plane-wave PAW DFT in VASP 6.6.1, as the difference of total energies with and without a core hole, corrected on a surface for the hole's periodic images. Each functional takes the same structure, which r²SCAN+rVV10 in our DFT code relaxed, mostly from a learned potential's proposal. Each element's binding energies are tied to one measured line, so the functionals' agreement on their size shows little, and it's their changes between members that test them. The runs have a frozen core, and on our test molecules r²SCAN's 2p shifts of Al, Si, P and S were on average 6 to 7% larger than all-electron PySCF's, by up to 0.6 eV, and some metals' were off by as large a share or more. A small shift whose initial- and final-state parts nearly cancel can be off by a larger one. A member with unlike atoms of an element gives the sort that its note names. Unless the quantity names an element, that atom can be of another element from one member to the next, as the one that binds comes first. Outside metals each face has its own zero, its vacuum level, so a change of binding energy between faces includes that of their potentials, and spectra wouldn't show it as it stands. Members can differ in their site and coverage, and their own records have the known errors."], "members": [{"member": "amorphous HfO₂ with 6.7 F per nm²", "note": "1s of B in BCl3, bonded to 3 Cl, and to O of the surface; counted from free BCl3's B bonded to 3 Cl; its sort is unchecked against measurements", "r²SCAN": -1.42, "HSE06": -1.45, "PBEsol": -1.43}, {"member": "amorphous HfO₂ with 6.7 OH per nm²", "note": "1s of B in BCl3, bonded to 3 Cl, and to O of the surface; counted from free BCl3's B bonded to 3 Cl; its sort is unchecked against measurements", "r²SCAN": -2.57, "HSE06": -2.6, "PBEsol": -2.59}], "agreement": {"margin": 0.1, "all methods": {"on_each_member's_sign": {"agree": 2, "disagree": 0}, "on_each_pair's_order": {"agree": 1, "disagree": 0}}, "HSE06 against r²SCAN": {"on_each_member's_sign": {"agree": 2, "disagree": 0}, "on_each_pair's_order": {"agree": 1, "disagree": 0}, "mean_difference": -0.03, "mean_absolute_difference_as_percent_of_the_mean_size": 1.5, "mean_absolute_difference_in_changes_between_members_as_percent_of_their_mean_size": 0.0}, "PBEsol against r²SCAN": {"on_each_member's_sign": {"agree": 2, "disagree": 0}, "on_each_pair's_order": {"agree": 1, "disagree": 0}, "mean_difference": -0.015, "mean_absolute_difference_as_percent_of_the_mean_size": 0.8, "mean_absolute_difference_in_changes_between_members_as_percent_of_their_mean_size": 0.9}}}, {"quantity": "Cl 2p3/2 binding energy from the clean face's vacuum level, in eV", "methods_and_checks": ["Plane-wave PAW DFT in VASP 6.6.1, as the difference of total energies with and without a core hole, corrected on a surface for the hole's periodic images. Each functional takes the same structure, which r²SCAN+rVV10 in our DFT code relaxed, mostly from a learned potential's proposal. Each element's binding energies are tied to one measured line, so the functionals' agreement on their size shows little, and it's their changes between members that test them. The runs have a frozen core, and on our test molecules r²SCAN's 2p shifts of Al, Si, P and S were on average 6 to 7% larger than all-electron PySCF's, by up to 0.6 eV, and some metals' were off by as large a share or more. A small shift whose initial- and final-state parts nearly cancel can be off by a larger one. A member with unlike atoms of an element gives the sort that its note names. Unless the quantity names an element, that atom can be of another element from one member to the next, as the one that binds comes first. Outside metals each face has its own zero, its vacuum level, so a change of binding energy between faces includes that of their potentials, and spectra wouldn't show it as it stands. Members can differ in their site and coverage, and their own records have the known errors."], "members": [{"member": "amorphous HfO₂ with 6.7 F per nm²", "note": "2p3/2 of Cl in BCl3, bonded to B, and to Hf of the surface; the mean of 1 at 204.81 and 1 at 205.10 in r²SCAN; its sort is unchecked against measurements", "r²SCAN": 204.95, "HSE06": 204.99, "PBEsol": 204.95}, {"member": "amorphous HfO₂ with 6.7 OH per nm²", "note": "2p3/2 of Cl in BCl3, bonded to B, and to Hf of the surface; its sort is unchecked against measurements", "r²SCAN": 203.57, "HSE06": 203.59, "PBEsol": 203.55}], "agreement": {"margin": 0.1, "all methods": {"on_each_member's_sign": {"agree": 2, "disagree": 0}, "on_each_pair's_order": {"agree": 1, "disagree": 0}}, "HSE06 against r²SCAN": {"on_each_member's_sign": {"agree": 2, "disagree": 0}, "on_each_pair's_order": {"agree": 1, "disagree": 0}, "mean_difference": 0.03, "mean_absolute_difference_as_percent_of_the_mean_size": 0.0, "mean_absolute_difference_in_changes_between_members_as_percent_of_their_mean_size": 1.4}, "PBEsol against r²SCAN": {"on_each_member's_sign": {"agree": 2, "disagree": 0}, "on_each_pair's_order": {"agree": 1, "disagree": 0}, "mean_difference": -0.01, "mean_absolute_difference_as_percent_of_the_mean_size": 0.0, "mean_absolute_difference_in_changes_between_members_as_percent_of_their_mean_size": 1.4}}}, {"quantity": "shift from free BCl3's Cl bonded to B, in eV", "methods_and_checks": ["Plane-wave PAW DFT in VASP 6.6.1, as the difference of total energies with and without a core hole, corrected on a surface for the hole's periodic images. Each functional takes the same structure, which r²SCAN+rVV10 in our DFT code relaxed, mostly from a learned potential's proposal. Each element's binding energies are tied to one measured line, so the functionals' agreement on their size shows little, and it's their changes between members that test them. The runs have a frozen core, and on our test molecules r²SCAN's 2p shifts of Al, Si, P and S were on average 6 to 7% larger than all-electron PySCF's, by up to 0.6 eV, and some metals' were off by as large a share or more. A small shift whose initial- and final-state parts nearly cancel can be off by a larger one. A member with unlike atoms of an element gives the sort that its note names. Unless the quantity names an element, that atom can be of another element from one member to the next, as the one that binds comes first. Outside metals each face has its own zero, its vacuum level, so a change of binding energy between faces includes that of their potentials, and spectra wouldn't show it as it stands. Members can differ in their site and coverage, and their own records have the known errors."], "members": [{"member": "amorphous HfO₂ with 6.7 F per nm²", "note": "2p3/2 of Cl in BCl3, bonded to B, and to Hf of the surface; the mean of 1 at -2.07 and 1 at -1.78 in r²SCAN; counted from free BCl3's Cl bonded to B; its sort is unchecked against measurements", "r²SCAN": -1.92, "HSE06": -1.9, "PBEsol": -1.92}, {"member": "amorphous HfO₂ with 6.7 OH per nm²", "note": "2p3/2 of Cl in BCl3, bonded to B, and to Hf of the surface; counted from free BCl3's Cl bonded to B; its sort is unchecked against measurements", "r²SCAN": -3.31, "HSE06": -3.3, "PBEsol": -3.32}], "agreement": {"margin": 0.1, "all methods": {"on_each_member's_sign": {"agree": 2, "disagree": 0}, "on_each_pair's_order": {"agree": 1, "disagree": 0}}, "HSE06 against r²SCAN": {"on_each_member's_sign": {"agree": 2, "disagree": 0}, "on_each_pair's_order": {"agree": 1, "disagree": 0}, "mean_difference": 0.015, "mean_absolute_difference_as_percent_of_the_mean_size": 0.6, "mean_absolute_difference_in_changes_between_members_as_percent_of_their_mean_size": 0.7}, "PBEsol against r²SCAN": {"on_each_member's_sign": {"agree": 2, "disagree": 0}, "on_each_pair's_order": {"agree": 1, "disagree": 0}, "mean_difference": -0.005, "mean_absolute_difference_as_percent_of_the_mean_size": 0.2, "mean_absolute_difference_in_changes_between_members_as_percent_of_their_mean_size": 0.7}}}, {"quantity": "shift from the substrate's own line, of a surface atom that the species has changed, in eV", "methods_and_checks": ["Plane-wave PAW DFT in VASP 6.6.1, as the difference of total energies with and without a core hole, corrected on a surface for the hole's periodic images. Each functional takes the same structure, which r²SCAN+rVV10 in our DFT code relaxed, mostly from a learned potential's proposal. Each element's binding energies are tied to one measured line, so the functionals' agreement on their size shows little, and it's their changes between members that test them. The runs have a frozen core, and on our test molecules r²SCAN's 2p shifts of Al, Si, P and S were on average 6 to 7% larger than all-electron PySCF's, by up to 0.6 eV, and some metals' were off by as large a share or more. A small shift whose initial- and final-state parts nearly cancel can be off by a larger one. A member with unlike atoms of an element gives the sort that its note names. Unless the quantity names an element, that atom can be of another element from one member to the next, as the one that binds comes first. Outside metals each face has its own zero, its vacuum level, so a change of binding energy between faces includes that of their potentials, and spectra wouldn't show it as it stands. Members can differ in their site and coverage, and their own records have the known errors."], "members": [{"member": "amorphous HfO₂ with 6.7 F per nm²", "note": "4f7/2 of surface Hf bonded to 5 O and F, and to Cl of the species; its sort is unchecked against measurements", "r²SCAN": 0.84, "HSE06": 0.87, "PBEsol": 0.77}, {"member": "amorphous HfO₂ with 6.7 OH per nm²", "note": "4f7/2 of surface Hf bonded to 6 O, and to Cl of the species; its sort is unchecked against measurements", "r²SCAN": 0.37, "HSE06": 0.39, "PBEsol": 0.34}], "agreement": {"margin": 0.1, "all methods": {"on_each_member's_sign": {"agree": 2, "disagree": 0}, "on_each_pair's_order": {"agree": 1, "disagree": 0}}, "HSE06 against r²SCAN": {"on_each_member's_sign": {"agree": 2, "disagree": 0}, "on_each_pair's_order": {"agree": 1, "disagree": 0}, "mean_difference": 0.025, "mean_absolute_difference_as_percent_of_the_mean_size": 4.1, "mean_absolute_difference_in_changes_between_members_as_percent_of_their_mean_size": 2.1}, "PBEsol against r²SCAN": {"on_each_member's_sign": {"agree": 2, "disagree": 0}, "on_each_pair's_order": {"agree": 1, "disagree": 0}, "mean_difference": -0.05, "mean_absolute_difference_as_percent_of_the_mean_size": 8.3, "mean_absolute_difference_in_changes_between_members_as_percent_of_their_mean_size": 8.5}}}]}